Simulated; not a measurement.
{"formula": "SrAgAuSn2", "space_group": "I-4m2", "property": "Bader charges", "method": {"name": "r²SCAN, with Bader's analysis of the density", "program": "our DFT code", "known_error": "In our tests on over 100 crystals, our DFT code's and VASP's mean charges of an element differed by 0.01 e in the median, and by about 0.3 e at most, in perchlorates, where our DFT code's match a calculation with all the electrons."}, "notes": ["A Bader charge is not an oxidation state: in a salt it's usually smaller, and in an alloy it also counts how the atoms share the space.", "Our own script averages the atoms' charges, and gives any maximum of the density on a bond between two like atoms of a non-metal or metalloid to those atoms.", "Electrons between the atoms, as in an electride, count as an atom's unless the density has a maximum there.", "The values leave out spin–orbit coupling."], "values": {"mean_charges_e": {"Sr": 1.44, "Ag": -0.35, "Au": -0.9, "Sn": -0.09}, "mean_basin_volumes_Å3": {"Sr": 20.9, "Ag": 23.3, "Au": 28.1, "Sn": 27.6}}, "structure": {"cell": {"a": 4.73, "c": 11.407}, "sites": [["Sr", "2a", 0, 0, 0], ["Ag", "2c", 0, 0.5, 0.25], ["Au", "2d", 0, 0.5, 0.75], ["Sn", "4e", 0, 0, 0.3757]], "relaxed_in": "r²SCAN", "starting_structure": "a calculated one from the Alexandria database"}, "ground_state": {"method": "r²SCAN", "program": "our DFT code", "energy_above_hull_meV_per_atom": 21, "magnetic_order": "none"}, "run_times": {"this_property": ["Our DFT code, r²SCAN single point with Bader charges (5 atoms, 864 k-points): 29 s on 4 vCPUs (AMD EPYC)."]}}